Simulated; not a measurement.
{"series": "Permittivity and gap: rutile TiO₂ with 4 Al for Ti in 8 formula units, made neutral, in the lowest arrangement found, stress-free", "what_changes": "what makes it neutral", "about": "These values are gathered from the members' own records, and the series may have further members that aren't given here. A pair of members is compared in the methods that have both. The methods disagree on it if two put it in opposite orders, each by more than any stated margin, and it's otherwise too close to tell if one is within that margin. Signs are counted likewise. A percentage is null where the mean size is within the margin. Agreement between methods doesn't show that they're right.", "quantities": [{"quantity": "1000 over the mean static permittivity", "methods_and_checks": ["DFT in VASP at 0 K, in small ordered cells, from structures that the learned potential PET-MAD proposed. Each functional has its own relaxations. A ferroelectric cell's permittivity is that of one frozen domain. So a dopant or strain that makes it more polar can lower it here, and yet raise it at room temperature, by bringing the Curie point nearer. No such permittivity has a check against measurements. Of the checks against measurements that bear on such cells, r²SCAN+rVV10 passed 1 and missed 3, as the members' records say. It missed the check of changes with doping and alloying. A doped cell is one arrangement in one shape of cell, either of which can decide the sign of a change. Undoped rutile TiO₂ is much too soft here. Its permittivity in r²SCAN+rVV10 is about 270 along a and 440 along c, against a measured 90 and 167 at room temperature, and 115 and 251 at 4 K (Samara and Peercy). So it probably turns polar too readily with strain or dopants. In PBEsol even the stress-free crystal distorts, by its vibration at (½, ½, ¼), which the real one doesn't."], "members": [{"member": "2 O vacancies", "note": "As the cell repeats, its added Al atoms form an endless network of sites under 4.7 Å apart. By formal charges, its ions' shifts give a polarisation in µC/cm² of 9.9 in r²SCAN+rVV10, 10.6 in PBEsol and 9.9 in the LDA. Its own record lists a doubt.", "r²SCAN+rVV10": 43.0, "PBEsol": 40.9, "LDA": 42.6}, {"member": "4 Sb for Ti", "note": "As the cell repeats, its added Al and Sb atoms form an endless network of sites under 4.7 Å apart.", "r²SCAN+rVV10": 93.9, "PBEsol": 87.7, "LDA": 91.8}, {"member": "4 Ta for Ti", "note": "As the cell repeats, its added Al and Ta atoms form an endless network of sites under 4.7 Å apart.", "r²SCAN+rVV10": 38.6, "PBEsol": 35.7, "LDA": 37.6}], "agreement": {"margin": 0.7, "all methods": {"on_each_member's_sign": {"agree": 3, "disagree": 0}, "on_each_pair's_order": {"agree": 3, "disagree": 0}}, "PBEsol against r²SCAN+rVV10": {"on_each_member's_sign": {"agree": 3, "disagree": 0}, "on_each_pair's_order": {"agree": 3, "disagree": 0}, "mean_difference": -3.73, "mean_absolute_difference_as_percent_of_the_mean_size": 6.4, "mean_absolute_difference_in_changes_between_members_as_percent_of_their_mean_size": 7.4}, "LDA against r²SCAN+rVV10": {"on_each_member's_sign": {"agree": 3, "disagree": 0}, "on_each_pair's_order": {"agree": 3, "disagree": 0}, "mean_difference": -1.17, "mean_absolute_difference_as_percent_of_the_mean_size": 2.0, "mean_absolute_difference_in_changes_between_members_as_percent_of_their_mean_size": 3.1}}}, {"quantity": "the permittivity between fields of ±1 MV/cm along the most polarisable axis", "methods_and_checks": ["DFT in VASP at 0 K, in small ordered cells, from structures that the learned potential PET-MAD proposed. Each functional has its own relaxations. Of the checks against measurements that bear on such cells, r²SCAN+rVV10 passed none and missed 1, as the members' records say. A doped cell is one arrangement in one shape of cell, either of which can decide the sign of a change."], "members": [{"member": "2 O vacancies", "note": "As the cell repeats, its added Al atoms form an endless network of sites under 4.7 Å apart. Its own record lists a doubt.", "r²SCAN+rVV10": 26.2, "PBEsol": 27.5, "LDA": 26.4}, {"member": "4 Sb for Ti", "note": "As the cell repeats, its added Al and Sb atoms form an endless network of sites under 4.7 Å apart.", "r²SCAN+rVV10": 11.4, "PBEsol": 12.3, "LDA": 11.7}, {"member": "4 Ta for Ti", "note": "As the cell repeats, its added Al and Ta atoms form an endless network of sites under 4.7 Å apart.", "r²SCAN+rVV10": 29.9, "PBEsol": 32.7, "LDA": 30.9}], "agreement": {"margin": 0.9, "all methods": {"on_each_member's_sign": {"agree": 3, "disagree": 0}, "on_each_pair's_order": {"agree": 3, "disagree": 0}}, "PBEsol against r²SCAN+rVV10": {"on_each_member's_sign": {"agree": 3, "disagree": 0}, "on_each_pair's_order": {"agree": 3, "disagree": 0}, "mean_difference": 1.67, "mean_absolute_difference_as_percent_of_the_mean_size": 7.4, "mean_absolute_difference_in_changes_between_members_as_percent_of_their_mean_size": 10.3}, "LDA against r²SCAN+rVV10": {"on_each_member's_sign": {"agree": 3, "disagree": 0}, "on_each_pair's_order": {"agree": 3, "disagree": 0}, "mean_difference": 0.5, "mean_absolute_difference_as_percent_of_the_mean_size": 2.2, "mean_absolute_difference_in_changes_between_members_as_percent_of_their_mean_size": 4.3}}}, {"quantity": "the gap, in eV", "methods_and_checks": ["DFT in VASP at 0 K, in small ordered cells, from structures that the learned potential PET-MAD proposed. Each functional has its own relaxations, but for the hybrids and any G₀W₀, which are on the r²SCAN+rVV10 structures. Of the checks against measurements that bear on such cells, HSE06 passed 1 and missed none, as the members' records say. A doped cell is one arrangement in one shape of cell, either of which can decide the sign of a change."], "members": [{"member": "2 O vacancies", "note": "As the cell repeats, its added Al atoms form an endless network of sites under 4.7 Å apart. Its own record lists a doubt.", "r²SCAN+rVV10": 2.84, "PBEsol": 2.45, "LDA": 2.43, "HSE06": 4.12, "dielectric-dependent hybrid": 4.44}, {"member": "4 Sb for Ti", "note": "As the cell repeats, its added Al and Sb atoms form an endless network of sites under 4.7 Å apart.", "r²SCAN+rVV10": 2.53, "PBEsol": 1.63, "LDA": 1.86, "HSE06": 3.69, "dielectric-dependent hybrid": 4.38}, {"member": "4 Ta for Ti", "note": "As the cell repeats, its added Al and Ta atoms form an endless network of sites under 4.7 Å apart.", "r²SCAN+rVV10": 3.25, "PBEsol": 2.69, "LDA": 2.64, "HSE06": 4.34, "dielectric-dependent hybrid": 4.74}], "agreement": {"margin": 0.02, "all methods": {"on_each_member's_sign": {"agree": 3, "disagree": 0}, "on_each_pair's_order": {"agree": 3, "disagree": 0}}, "PBEsol against r²SCAN+rVV10": {"on_each_member's_sign": {"agree": 3, "disagree": 0}, "on_each_pair's_order": {"agree": 3, "disagree": 0}, "mean_difference": -0.617, "mean_absolute_difference_as_percent_of_the_mean_size": 21.5, "mean_absolute_difference_in_changes_between_members_as_percent_of_their_mean_size": 70.8}, "LDA against r²SCAN+rVV10": {"on_each_member's_sign": {"agree": 3, "disagree": 0}, "on_each_pair's_order": {"agree": 3, "disagree": 0}, "mean_difference": -0.563, "mean_absolute_difference_as_percent_of_the_mean_size": 19.6, "mean_absolute_difference_in_changes_between_members_as_percent_of_their_mean_size": 36.1}, "HSE06 against r²SCAN+rVV10": {"on_each_member's_sign": {"agree": 3, "disagree": 0}, "on_each_pair's_order": {"agree": 3, "disagree": 0}, "mean_difference": 1.18, "mean_absolute_difference_as_percent_of_the_mean_size": 41.0, "mean_absolute_difference_in_changes_between_members_as_percent_of_their_mean_size": 26.4}, "dielectric-dependent hybrid against r²SCAN+rVV10": {"on_each_member's_sign": {"agree": 3, "disagree": 0}, "on_each_pair's_order": {"agree": 3, "disagree": 0}, "mean_difference": 1.65, "mean_absolute_difference_as_percent_of_the_mean_size": 57.3, "mean_absolute_difference_in_changes_between_members_as_percent_of_their_mean_size": 50.0}}}]}